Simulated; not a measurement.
{"formula": "Sb5O7I", "space_group": "P2_1/c", "property": "relaxed structure and ground state", "method": {"name": "PBEsol", "program": "VASP 6.6.1", "in_general": "The crystal is relaxed with density functional theory in VASP, a plane-wave PAW code, using PBEsol, a GGA functional, with spin. DFT starts from a learned potential's guess (PET-MAD or PET-OMat) where that lies near the starting structure, and from the starting structure too where the guess goes far. A few collinear magnetic orders are tried wherever a moment survives, and the relaxation keeps the starting symmetry unless such an order lowers it. All this is at 0 K, for perfectly ordered crystals, without zero-point energy, spin–orbit coupling, a Hubbard U or long-range dispersion forces. VASP gives the energies, forces and stresses, and our own optimiser moves the atoms and the cell, with the stress corrected for the finite cutoff.", "caveats": ["Spin–orbit coupling, which is left out, may narrow this gap. In our tests on 207 iodides, pooled over methods from PBE and r²SCAN to hybrids and G₀W₀, it took 0.2 eV off the gap in the median, and up to 0.5."]}, "structure": {"cell": {"a": 6.728, "b": 12.604, "c": 13.386, "beta": 121.26}, "sites": [["Sb", "4e", 0.0553, 0.2346, 0.1141], ["Sb", "4e", 0.3504, 0.239, 0.449], ["Sb", "4e", 0.3117, 0.5515, 0.0682], ["Sb", "4e", 0.3076, 0.5399, 0.551], ["Sb", "4e", 0.3225, 0.749, 0.2375], ["O", "4e", -0.0158, 0.6007, 0.4747], ["O", "4e", 0.0839, 0.6752, 0.0299], ["O", "4e", 0.3578, 0.248, 0.6043], ["O", "4e", 0.3584, 0.6753, 0.4794], ["O", "4e", 0.4159, 0.6147, 0.7002], ["O", "4e", 0.4608, 0.6104, -0.0163], ["O", "4e", 0.4818, 0.1542, 0.3003], ["I", "4e", 0.054, -0.0006, 0.7346]], "relaxed_in": "PBEsol", "starting_structure": "a measured one from the Crystallography Open Database", "before_relaxation": {"space_group": "P2_1/c", "cell": {"a": 6.772, "b": 12.726, "c": 13.392, "beta": 120.1}, "sites": [["Sb", "4e", 0.0404, 0.2379, 0.0939], ["Sb", "4e", 0.3243, 0.2419, 0.4316], ["Sb", "4e", 0.3278, 0.5523, 0.0819], ["Sb", "4e", 0.3326, 0.5504, 0.5758], ["Sb", "4e", 0.3494, 0.7447, 0.2619], ["O", "4e", 0.0258, 0.6164, 0.5074], ["O", "4e", 0.0916, 0.6661, 0.0389], ["O", "4e", 0.3351, 0.2486, 0.5853], ["O", "4e", 0.4076, 0.6659, 0.4989], ["O", "4e", 0.4617, 0.6346, 0.7175], ["O", "4e", 0.4736, 0.62, 0.0048], ["O", "4e", 0.4847, 0.141, 0.2787], ["I", "4e", 0.0305, 0.0048, 0.746]]}}, "values": {"volume_Å3_per_atom": 18.66, "density_g_per_cm3": 5.8, "formation_energy_eV_per_atom": -1.226, "band_gap_eV": 2.41, "least_direct_gap_eV": 2.47, "magnetic_order": "none"}, "measured": ["Measured at an unlisted temperature: a = 6.772 Å, b = 12.726 Å, c = 13.392 Å and β = 120.10° (Krämer, Acta Crystallographica B 31, 234, 1975; COD 2106366). The relaxed volume is 2.8% smaller. In the measured cell, the relaxed fractional coordinates put the farthest atom 0.43 Å from its measured place. One Sb atom's 3 nearest O in the measured crystal lie at a mean of 1.99 Å, and in the relaxed one the same atoms lie at a mean of 2.04 Å. Either the calculation or the measurement may be at fault, since published coordinates are often much less sure than the cell."], "notes_on_the_results": {"notes": ["Relaxed Sb₅O₇I: space group P2_1/c, 52 atoms in the primitive cell, 18.66 Å³ per atom, 5.80 g/cm³", "Neighbours: Sb1 has 5 O (3 at 2.00 to 2.12, 1 at 2.50 and 1 at 2.84 Å). Sb2 has 4 O (3 at 1.97 to 2.06 and 1 at 2.78 Å) [SbO₃ trigonal pyramid; 1 more O at 3.18 Å]. Sb3 has 4 O (3 at 2.00 to 2.06 and 1 at 2.85 Å), 2 Sb at 3.34 and 3.37 Å and 2 I at 3.52 and 3.54 Å [1 more O at 3.38 Å]. Sb4 has 4 O (3 at 1.97 to 2.07 and 1 at 2.53 Å) [SbO₃ trigonal pyramid]. Sb5 has 4 O (3 at 1.98 to 2.09 and 1 at 2.56 Å), 4 Sb (1 at 3.34, 2 at 3.59 and 1 at 3.61 Å) and 1 I at 3.61 Å [4 more O at 3.26 to 3.71 Å]. O1, O2 and O4 have 3 Sb (2 at 1.99 to 2.07 and 1 at 2.50 to 2.56 Å, the nearest two 113 to 126° apart). O3 has 3 Sb (1 at 2.06, 1 at 2.09 and 1 at 2.12 Å). O5 has 2 Sb at 1.97 and 1.98 Å (132° apart). O6 has 3 Sb (1 at 1.97, 1 at 2.00 and 1 at 2.85 Å, the nearest two 116° apart). O7 has 4 Sb (2 at 2.03 to 2.04 and 2 at 2.78 to 2.84 Å, the nearest two 110° apart). I has 4 O at 3.46 to 3.60 Å and 6 Sb at 3.52 to 3.76 Å.", "The strongest bonds, judged by their lengths, began as layers and now form a three-dimensional network. A bond that joins them, Sb–O, has shortened from 2.99 to 2.53 Å.", "DFT ends in this structure from a learned potential's guess, which lay near the starting structure.", "Formation energy: −1.226 eV per atom, from rhombohedral Sb (space group R-3m), O₂ molecules and solid I₂ (space group Cmce).", "Magnetism: no moments survive from a start with parallel spins.", "Band gap (PBEsol): 2.41 eV, indirect, from a point near k = (0.07, 0, 0.34) to Γ. At their nearest, the two edges' k-points lie 0.24 Å⁻¹ apart. The least direct gap is 2.47 eV, at Γ. Spin–orbit coupling, which is left out, may narrow this gap. In our tests on 207 iodides, pooled over methods from PBE and r²SCAN to hybrids and G₀W₀, it took 0.2 eV off the gap in the median, and up to 0.5. Here k is in the reciprocal axes of the conventional cell."]}, "run_times": {"this_calculation": ["The learned potential PET-MAD, first guess at the structure, which DFT may not use (52 atoms): 21 s on 4 vCPUs (AMD EPYC).", "VASP, PBEsol single point (52 atoms, 6 k-points, spin-polarised, light settings): 8.9 min on 32 vCPUs (AMD EPYC).", "The learned potential PET-OMat, finite-difference Hessian to precondition DFT's relaxation, 2 runs (52 atoms): 20 to 22 s each on 4 vCPUs (AMD EPYC).", "VASP, PBEsol relaxation, 2 runs (52 atoms): 42 min (24 k-points, 3 steps) and 82 min (6 k-points, 13 steps) on 32 vCPUs (AMD EPYC).", "VASP, PBEsol single point with band energies (52 atoms, 12 k-points, bands at 73 k-points): 82 min on 32 vCPUs (AMD EPYC).", "Together these used 114 vCPU-hours."]}}